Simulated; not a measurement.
{"formula": "LiBaGaSb2", "space_group": "I-4m2", "property": "effective masses", "method": {"name": "r²SCAN+rVV10 without spin–orbit coupling or phonons, as the bare bands' conductivity masses, averaged over each edge's carriers at 300 K", "program": "The DFT code and BoltzTraP2 26.3.1"}, "notes": ["A carrier's mass is the harmonic mean over directions.", "The distance to the next band is the least at one k-point, among the states within 0.1 eV of the edge.", "Spin–orbit coupling on its heavy atoms can change the masses markedly.", "The remaining notes are on the crystal's structure and ground state.", "With spin–orbit coupling a gap in r²SCAN+rVV10 is usually too narrow, so it needn't be nearer the real one than the gap without."], "caution": "Some of these results are doubtful; see the notes after them.", "structure": {"cell": {"a": 4.376, "c": 14.396}, "sites": [["Li", "2a", 0, 0, 0], ["Ba", "2c", 0, 0.5, 0.25], ["Ga", "2b", 0, 0, 0.5], ["Sb", "4f", 0, 0.5, 0.6163]], "relaxed_in": "r²SCAN+rVV10", "starting_structure": "a calculated one from the Alexandria database"}, "values": {"electron_mass_mₑ": 0.069, "electron_masses_by_direction_mₑ": {"in the ab plane": 0.17, "along c": 0.031}, "electron_density_of_states_mass_mₑ": 0.08, "effective_density_of_conduction_states_at_300_K_per_cm3": 5.7e+17, "conduction_bottom_at": "Γ", "distance_to_the_next_conduction_band_eV": 0.19, "hole_mass_mₑ": 0.13, "hole_masses_by_direction_mₑ": {"in the ab plane": 1.1, "along c": 0.047}, "hole_density_of_states_mass_mₑ": 0.5, "effective_density_of_valence_states_at_300_K_per_cm3": 8.8e+18, "valence_top_at": "Γ", "distance_to_the_next_valence_band_eV": 0.26}, "ground_state": {"method": "r²SCAN+rVV10", "program": "dft", "energy_above_hull_meV_per_atom": 13, "magnetic_order": "none"}, "notes_on_the_results": {"notes": ["Spin–orbit coupling may invert these bands, which would make these masses false.", "The remaining notes are on the crystal's structure and ground state.", "In r²SCAN+rVV10, a gap as narrow as this crystal's is often half the real one, or less."], "on_the_method": {"known_error": "Spin–orbit coupling takes much of this crystal's gap, so these masses can be far off, which our tests don't cover."}}, "run_times": {"this_property": ["r²SCAN+rVV10 single point with band energies, 3 runs (5 atoms, 147 k-points): from 9 s (bands at 1 k-point) to 30 s (bands at 48 k-points) on 4 vCPUs (Intel Xeon), summing to 65 s.", "r²SCAN+rVV10 single point with band energies, 4 runs (5 atoms, 147 k-points): from 11 s (bands at 320 k-points) to 15 s (bands at 251 k-points) on 16 vCPUs (Intel Xeon), summing to 53 s.", "BoltzTraP2, band interpolation and Boltzmann transport (5 atoms, 5 bands, 697 irreducible k-points): 22 s on 4 vCPUs (Intel Xeon).", "Together these used 20 vCPU-minutes."]}}